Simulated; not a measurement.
{"material": "amorphous SiO₂/largely crystalline HfO₂ with an oxide layer of 50% Sc and 50% Ta, at 10.9×10¹⁴ cations/cm²", "family": "thinner and thicker dipole layers between amorphous silica and largely crystalline hafnia", "design": {"dopant": "Ta", "codopant": "Sc", "share": 50, "cations": 12}, "added_cations_1e14_per_cm2": {"Sc": 5.44, "Ta": 5.44}, "method": "Learned potentials made this structure. NEP89 quenched the two films, and PET-MAD relaxed them, and then, with every mass set to 25 u, melted the middle of the stack at 5000 K, held it at 3200 K for 4.5 ps, cooled it to 1400 K in 9 ps and then to 100 K, and relaxed it. r²SCAN at 500 eV (PAW, Γ point, dipole correction) then relaxed it for up to 12 steps, towards 0.12 eV/Å. Atoms tagged 0 stayed where the potentials put them, and those tagged 2 moved as one body. The undoped stacks' and crystalline oxides' values were calculated beforehand in the DFT code, with the same PAW files. A threshold shift is the vacuum step of a blank, which is the same stack with a layer of HfO₂, less this stack's. The blank's layer has as many cations as this one. What HSE06 adds to the blank is taken from a blank with eight. No cell was tested for whether bonds still join the silica to the hafnia.", "check_against_measurements": "At this dose the method failed its check. With La, Al and Y, mean shifts from the blank were 0.37 V off, where predicting no shift gives 0.29, though the three came out in the measured order. From the stack with no layer, which wasn't the check's zero, they were 0.20 V off. The measured values were interpolated or scaled from other doses, and the other elements and quantities are unchecked at this one. Measured with Sc alone, in other stacks: −0.05 V for a whole film of its oxide, with fixed charge taken out (Adachi et al., ECS Transactions 11(4), 157, 2007). Measured with Ta alone, in other stacks: about +0.1 V from a cap of unknown dose (Sato et al., VLSI Symposium 2008).", "limits": "There is no silicon channel, gate metal or fixed charge, and the layer was put at the interface by hand. The potentials have no explicit long-range electrostatics. PET-MAD's energies favour large dipoles more than r²SCAN's do, so it probably exaggerates differences between layers. The slab's free faces can set its gap. The melt's height is fixed by an assumed volume for each oxide, which the added thickness mostly repeats.", "note": "This is one small glass. Its step scatters from glass to glass by 0.6 to 1.2 V, depending on the layer, so only the mean of many is a prediction. A state's shares are as the DFT code divides it among the atoms, and another division would give other shares.", "zero_of_the_shifts": "The blank only adds HfO₂ to HfO₂, which should shift nothing, yet its vacuum step lies 0.41 ± 0.05 V from that of the stack with no layer, for an unknown cause. So the zero of these shifts is unsure by about that much, and those from the blank were mostly more negative than the measured ones. This layer's mean shift is negative from the blank and positive from the stack with no layer, so the calculation doesn't show which way it moves a threshold.", "threshold_shift_of_all_cells_V": {"mean": -0.111, "standard_error": 0.075, "cells": 128, "mean_from_the_stack_with_no_layer": 0.299}, "r2SCAN": {"vacuum_step_hafnia_less_silica_eV": -1.582, "slab_gap_eV": 3.772, "highest_filled_state_shares": {"Si": 0.0, "O": 0.94, "Hf": 0.04, "Ta": 0.01, "Sc": 0.01}, "lowest_empty_state_shares": {"Si": 0.0, "O": 0.35, "Hf": 0.19, "Ta": 0.44, "Sc": 0.03}, "threshold_shift_V": -0.031, "largest_force_left_eV_per_angstrom": 0.04, "dopants": {"Sc": {"effective_coordination_number": 5.17, "oxygen_bond_angstrom": 2.078, "share_of_its_oxygens_on_Si": 0.12, "share_of_its_oxygens_on_Hf": 0.69}, "Ta": {"effective_coordination_number": 5.07, "oxygen_bond_angstrom": 1.937, "share_of_its_oxygens_on_Si": 0.2, "share_of_its_oxygens_on_Hf": 0.6}}, "Si_O_Si_bridges": 44, "oxygens_on_one_Si": 8, "O_O_bonds": 0}, "structure_from_the_learned_potentials": {"cell_angstrom": [10.5, 10.5, 30.0], "elements": "Si O Si O O Si Si O Si O O O O Si O Si O O O O Si O Si O O Si Si Si O O O O Si O O Si O O O Si O O O Si O Si O O O O O O O Si Si O O O O O O O Si Si Si O Si O O Si O O Hf Hf Hf Hf Hf O O O Hf Hf O Hf Hf O O O O O O Hf O O O O O O Hf Hf O Hf O O O O O O Hf O O O Hf O Hf O Hf Hf O O O O O Hf O Hf O O O O O Hf Hf O Hf Hf O O O O O O O O Ta O Sc O Ta O O Ta O Ta O O Ta O Sc O Sc Ta O O O O Sc O O O O O Sc O O Sc O O O O", "tags": "111100101001000000000101111000010101001010100010101100110001111111110011222122222111221121121212111112121112121222121121221212121221122121112122111111111111111111111111111111111111", "positions_angstrom": [[7.114, 4.78, 8.914], [4.33, 4.305, 15.273], [0.825, 1.48, 11.237], [0.708, 0.529, 12.559], [0.617, 8.298, 5.591], [5.634, 7.336, 8.271], [6.045, 3.685, 11.482], [6.863, 6.361, 8.721], [7.744, 7.612, 12.662], [8.092, 10.269, 7.667], [0.619, 5.64, 5.726], [3.491, 0.306, 11.602], [3.835, 1.949, 5.1], [0.667, 4.243, 6.557], [4.625, 6.351, 7.445], [8.202, 0.136, 6.073], [4.425, 3.103, 7.342], [7.179, 9.641, 5.261], [0.771, 4.534, 8.155], [8.822, 2.155, 8.301], [4.677, 1.736, 8.18], [5.964, 4.153, 9.919], [8.435, 2.931, 6.934], [4.92, 7.875, 9.593], [7.512, 3.109, 11.852], [1.854, 7.456, 11.038], [3.604, 1.842, 11.109], [1.352, 7.004, 6.187], [7.817, 1.752, 5.95], [5.42, 7.312, 5.099], [9.778, 3.491, 6.234], [0.997, 8.576, 10.19], [3.579, 0.453, 5.743], [6.692, 2.833, 14.657], [2.006, 3.444, 6.124], [4.208, 9.134, 10.374], [9.753, 10.49, 5.592], [1.272, 7.04, 7.82], [3.102, 9.634, 9.248], [5.799, 8.831, 5.665], [5.596, 9.889, 10.846], [2.869, 7.014, 5.638], [2.13, 2.474, 11.421], [7.788, 0.97, 8.715], [6.238, 1.427, 8.504], [0.658, 9.84, 6.088], [8.454, 4.563, 9.768], [2.009, 0.063, 5.534], [9.618, 4.637, 12.145], [0.725, 9.852, 7.697], [7.909, 0.506, 10.242], [7.895, 8.954, 11.799], [3.978, 0.544, 7.321], [3.627, 3.347, 5.946], [9.085, 5.538, 10.885], [0.99, 0.656, 9.866], [5.976, 8.555, 7.258], [4.214, 4.76, 5.347], [7.401, 4.099, 7.457], [4.846, 2.636, 11.789], [7.914, 6.458, 11.519], [3.851, 1.903, 9.531], [9.092, 3.082, 12.246], [0.974, 5.939, 8.984], [7.068, 10.285, 11.435], [7.058, 5.536, 15.528], [1.467, 9.779, 9.176], [1.463, 2.759, 19.212], [4.566, 9.791, 5.183], [4.319, 6.324, 5.843], [9.033, 7.392, 13.628], [2.185, 6.179, 10.067], [6.837, 4.41, 23.369], [9.424, 2.656, 24.468], [4.174, 9.659, 24.46], [7.919, 1.076, 18.71], [9.426, 9.656, 24.465], [8.277, 0.91, 24.893], [5.428, 6.157, 22.884], [2.706, 6.158, 23.08], [1.59, 4.409, 23.372], [5.518, 5.982, 20.671], [1.42, 4.515, 21.259], [0.121, 2.66, 20.713], [9.423, 6.155, 24.467], [5.468, 4.412, 24.844], [6.238, 7.869, 21.192], [9.246, 1.144, 20.733], [0.217, 7.911, 24.834], [9.539, 4.598, 20.696], [6.762, 5.894, 18.992], [1.59, 7.91, 23.364], [0.915, 5.763, 15.137], [8.276, 4.409, 24.896], [3.979, 9.036, 19.724], [0.217, 4.405, 24.842], [6.094, 10.478, 15.05], [6.559, 1.005, 21.314], [0.643, 6.207, 17.139], [2.107, 9.762, 20.545], [1.411, 0.978, 21.318], [6.839, 7.904, 23.366], [5.81, 4.849, 12.625], [2.703, 2.661, 23.084], [4.082, 0.97, 20.422], [4.158, 9.676, 17.153], [7.454, 8.509, 16.477], [0.179, 2.651, 22.886], [5.409, 2.657, 20.61], [7.958, 6.155, 23.074], [1.6, 7.734, 21.315], [5.424, 2.667, 22.884], [6.84, 0.909, 23.366], [2.703, 9.66, 23.072], [9.316, 9.628, 20.964], [5.466, 0.911, 24.832], [0.629, 1.525, 17.72], [5.772, 9.789, 20.57], [8.277, 7.902, 24.893], [10.099, 7.702, 16.129], [7.953, 2.661, 23.079], [3.027, 7.913, 24.891], [4.226, 4.255, 20.784], [4.174, 2.661, 24.47], [2.105, 7.769, 17.131], [1.588, 0.909, 23.366], [9.457, 2.708, 18.703], [3.027, 0.908, 24.891], [0.341, 9.316, 19.896], [0.176, 9.66, 22.88], [5.468, 7.91, 24.837], [5.651, 8.567, 15.249], [3.835, 7.758, 18.033], [3.026, 4.412, 24.901], [4.175, 6.16, 24.47], [8.198, 4.415, 19.257], [5.426, 9.655, 22.877], [9.143, 5.586, 17.782], [6.761, 4.402, 21.181], [3.944, 6.3, 19.401], [0.183, 6.154, 22.887], [6.913, 2.836, 19.175], [0.217, 0.904, 24.84], [7.95, 9.656, 23.083], [5.966, 4.503, 14.496], [9.268, 7.479, 20.935], [9.215, 9.525, 16.48], [2.263, 0.772, 14.44], [0.313, 7.248, 14.199], [3.825, 8.997, 14.522], [9.648, 0.172, 18.115], [7.502, 1.073, 14.673], [5.86, 0.4, 18.692], [0.201, 6.331, 20.882], [7.702, 9.674, 19.773], [7.84, 1.129, 16.609], [0.369, 1.099, 14.546], [1.119, 7.043, 12.414], [3.316, 3.403, 16.719], [0.602, 10.481, 16.191], [7.389, 6.648, 17.15], [3.955, 0.802, 18.403], [0.474, 2.451, 15.873], [2.098, 0.147, 18.722], [2.193, 4.777, 17.454], [7.106, 0.68, 12.776], [2.507, 9.768, 15.954], [5.223, 7.181, 16.744], [1.001, 6.158, 19.198], [9.341, 2.35, 13.691], [1.27, 8.831, 14.346], [3.243, 8.281, 11.503], [2.596, 4.573, 19.557], [2.831, 1.463, 16.866], [9.169, 10.481, 14.628], [2.629, 9.794, 13.074], [4.291, 2.754, 18.461], [9.972, 2.329, 11.128], [6.432, 7.679, 13.621], [10.212, 6.263, 9.974]]}, "structure_after_r2SCAN": {"cell_angstrom": [10.5, 10.5, 30.0], "elements": "Si O Si O O Si Si O Si O O O O Si O Si O O O O Si O Si O O Si Si Si O O O O Si O O Si O O O Si O O O Si O Si O O O O O O O Si Si O O O O O O O Si Si Si O Si O O Si O O Hf Hf Hf Hf Hf O O O Hf Hf O Hf Hf O O O O O O Hf O O O O O O Hf Hf O Hf O O O O O O Hf O O O Hf O Hf O Hf Hf O O O O O Hf O Hf O O O O O Hf Hf O Hf Hf O O O O O O O O Ta O Sc O Ta O O Ta O Ta O O Ta O Sc O Sc Ta O O O O Sc O O O O O Sc O O Sc O O O O", "tags": "111100101001000000000101111000010101001010100010101100110001111111110011222122222111221121121212111112121112121222121121221212121221122121112122111111111111111111111111111111111111", "positions_angstrom": [[7.11, 4.781, 8.905], [4.41, 4.395, 15.27], [0.827, 1.503, 11.186], [0.676, 0.53, 12.487], [0.617, 8.298, 5.591], [5.634, 7.336, 8.271], [6.04, 3.681, 11.451], [6.863, 6.361, 8.721], [7.742, 7.627, 12.611], [8.092, 10.269, 7.667], [0.619, 5.64, 5.726], [3.496, 0.286, 11.554], [3.835, 1.949, 5.1], [0.667, 4.243, 6.557], [4.625, 6.351, 7.445], [8.202, 0.136, 6.073], [4.425, 3.103, 7.342], [7.179, 9.641, 5.261], [0.771, 4.534, 8.155], [8.822, 2.155, 8.301], [4.677, 1.736, 8.18], [5.957, 4.139, 9.888], [8.435, 2.931, 6.934], [4.93, 7.881, 9.59], [7.513, 3.103, 11.801], [1.88, 7.455, 11.001], [3.609, 1.836, 11.097], [1.352, 7.004, 6.187], [7.817, 1.752, 5.95], [5.42, 7.312, 5.099], [9.778, 3.491, 6.234], [1.015, 8.587, 10.182], [3.579, 0.453, 5.743], [6.722, 2.876, 14.591], [2.006, 3.444, 6.124], [4.216, 9.152, 10.352], [9.753, 10.49, 5.592], [1.272, 7.04, 7.82], [3.109, 9.622, 9.218], [5.799, 8.831, 5.665], [5.613, 9.904, 10.808], [2.869, 7.014, 5.638], [2.139, 2.47, 11.421], [7.788, 0.97, 8.715], [6.238, 1.427, 8.504], [0.658, 9.84, 6.088], [8.458, 4.57, 9.748], [2.009, 0.063, 5.534], [9.604, 4.658, 12.122], [0.725, 9.852, 7.697], [7.934, 0.523, 10.238], [7.922, 8.956, 11.74], [3.978, 0.544, 7.321], [3.627, 3.347, 5.946], [9.077, 5.555, 10.857], [1.018, 0.677, 9.826], [5.976, 8.555, 7.258], [4.214, 4.76, 5.347], [7.401, 4.099, 7.457], [4.857, 2.617, 11.78], [7.893, 6.463, 11.48], [3.846, 1.907, 9.523], [9.092, 3.097, 12.184], [0.971, 5.937, 8.974], [7.082, 10.282, 11.401], [7.182, 5.57, 15.404], [1.479, 9.785, 9.159], [1.487, 2.74, 19.102], [4.566, 9.791, 5.183], [4.319, 6.324, 5.843], [9.033, 7.401, 13.571], [2.192, 6.165, 10.048], [6.827, 4.397, 23.231], [9.414, 2.644, 24.33], [4.164, 9.646, 24.322], [7.931, 1.074, 18.639], [9.417, 9.643, 24.327], [8.268, 0.897, 24.755], [5.418, 6.145, 22.747], [2.696, 6.146, 22.942], [1.58, 4.397, 23.234], [5.538, 5.964, 20.528], [1.424, 4.501, 21.13], [0.131, 2.647, 20.585], [9.414, 6.142, 24.329], [5.458, 4.4, 24.706], [6.238, 7.85, 21.059], [9.241, 1.134, 20.615], [0.208, 7.899, 24.696], [9.544, 4.6, 20.573], [6.781, 5.881, 18.864], [1.581, 7.897, 23.226], [0.923, 5.751, 15.047], [8.266, 4.397, 24.758], [3.992, 9.004, 19.596], [0.207, 4.392, 24.704], [6.044, 10.559, 15.017], [6.562, 0.997, 21.167], [0.66, 6.175, 17.036], [2.126, 9.751, 20.402], [1.408, 0.958, 21.177], [6.83, 7.892, 23.228], [5.803, 4.864, 12.567], [2.694, 2.649, 22.946], [4.074, 0.929, 20.297], [4.191, 9.646, 17.037], [7.47, 8.552, 16.374], [0.169, 2.639, 22.748], [5.411, 2.642, 20.466], [7.948, 6.143, 22.936], [1.604, 7.718, 21.183], [5.415, 2.655, 22.746], [6.831, 0.897, 23.228], [2.693, 9.647, 22.934], [9.344, 9.614, 20.84], [5.457, 0.898, 24.695], [0.637, 1.534, 17.61], [5.782, 9.765, 20.444], [8.268, 7.89, 24.755], [10.104, 7.682, 16.078], [7.943, 2.648, 22.941], [3.017, 7.9, 24.753], [4.238, 4.238, 20.659], [4.164, 2.648, 24.332], [2.138, 7.736, 17.014], [1.578, 0.896, 23.228], [9.483, 2.705, 18.614], [3.017, 0.895, 24.754], [0.359, 9.311, 19.762], [0.166, 9.648, 22.742], [5.458, 7.897, 24.699], [5.647, 8.633, 15.198], [3.86, 7.725, 17.908], [3.017, 4.4, 24.763], [4.166, 6.147, 24.332], [8.214, 4.405, 19.131], [5.416, 9.642, 22.739], [9.172, 5.57, 17.686], [6.764, 4.381, 21.051], [3.965, 6.279, 19.275], [0.173, 6.142, 22.749], [6.923, 2.836, 19.046], [0.208, 0.892, 24.702], [7.94, 9.644, 22.946], [6.017, 4.558, 14.434], [9.277, 7.472, 20.795], [9.243, 9.529, 16.402], [2.25, 0.758, 14.356], [0.31, 7.246, 14.133], [3.815, 9.0, 14.441], [9.662, 0.183, 18.031], [7.489, 1.106, 14.623], [5.873, 0.394, 18.583], [0.204, 6.315, 20.75], [7.717, 9.655, 19.662], [7.858, 1.144, 16.541], [0.351, 1.095, 14.454], [1.142, 7.04, 12.372], [3.356, 3.39, 16.602], [0.615, 10.491, 16.111], [7.439, 6.674, 17.036], [3.976, 0.784, 18.279], [0.483, 2.454, 15.781], [2.122, 0.12, 18.574], [2.218, 4.74, 17.344], [7.1, 0.666, 12.745], [2.503, 9.764, 15.876], [5.28, 7.185, 16.647], [1.035, 6.138, 19.08], [9.349, 2.353, 13.618], [1.23, 8.851, 14.289], [3.264, 8.269, 11.467], [2.616, 4.564, 19.44], [2.867, 1.448, 16.743], [9.156, 10.49, 14.561], [2.604, 9.768, 13.012], [4.314, 2.732, 18.361], [9.989, 2.373, 11.06], [6.432, 7.725, 13.566], [10.212, 6.28, 9.957]]}, "run_times": ["melt and quench of 2 cells with the learned potential PET-MAD, 64 runs (180 atoms): 2,666 to 7,675 s each on 4 vCPUs (AMD EPYC, Intel Xeon).", "r²SCAN relaxation, 128 runs (180 atoms): 144 to 955 s each on 16 vCPUs (AMD EPYC, Intel Xeon).", "HSE06 single point, 4 runs (180 atoms): 532 to 933 s each on 16 vCPUs (AMD EPYC)."]}